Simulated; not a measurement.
{"formula": "RbNa2CeF6", "space_group": "R3", "property": "magnetic ordering temperature, exchange couplings and magnons", "method": {"name": "r²SCAN+U (U = 1 eV on Ce) fit to collinear orders' energies, with a classical Monte Carlo", "program": "The DFT code and UppASD 6.0.2", "known_error": "Our tests had too few crystals with such spins to give its error."}, "notes": ["These values belong to the calculated collinear order, which may well not be the real one, and another order would have others.", "The couplings are from the energies of collinear orders, with the relaxed crystal held. 12 runs were made, in cells of up to 40 atoms. The k-meshes have 16 to 36 points.", "The remaining notes are on the crystal's structure and ground state.", "In our tests on UO₂, CeO₂ and CeF₃, the gap in r²SCAN+U was about 1 to 3 eV too narrow (against the measured gaps in Chen and Kaltsoyannis, J. Phys. Chem. C 126, 11426, 2022; Lukens et al., Chemical Science, 2023; and Itoh et al., Journal of Luminescence, 2009).", "r²SCAN+U can choose the wrong magnetic order, or give one to a crystal that really has none."], "caution": "The crystal's structure or ground state is in some doubt; see the notes after the results.", "values": {"curie_temperature_K": null}, "structure": {"cell": {"a": 6.09, "c": 15.536}, "sites": [["Rb", "3a", 0, 0, 0], ["Na", "3a", 0, 0, 0.2277], ["Na", "3a", 0, 0, 0.7367], ["Ce", "3a", 0, 0, 0.5233], ["F", "9b", 0.028, 0.6902, 0.8077], ["F", "9b", 0.1192, 0.3658, 0.2958]], "relaxed_in": "r²SCAN+U (U = 1 eV on Ce)", "starting_structure": "a calculated one from the Alexandria database"}, "ground_state": {"method": "r²SCAN+U", "program": "dft", "energy_above_hull_meV_per_atom": 70, "magnetic_order": "ferromagnetic", "kind_of_order_is_decided_in_this_method": false}, "notes_on_the_results": {"notes": ["Because of the f moments of Ce, none of the figures below is given as a value.", "They are fitted to E = −Σ J e·e over pairs of unit vectors, so a positive J favours parallel spins. There are 3 couplings, out to 8.7 Å, which take in those of longer bonds. Of the couplings, 1 is too small to tell from none, and taken as none. The fit misses the energies by 0.00 meV per spin, where those energies span 0.02 meV per spin. The spins are Ce 1.0 μB, by the orders' net moments. Spin–orbit coupling is left out, and the functional describes the f moments of Ce badly, so what follows may be far from the truth.", "No coupling reaches 0.01 meV, so its spins are as good as free, and there are no values.", "The remaining notes are on the crystal's structure and ground state.", "The magnetic order is undecided, since the lowest states are too close to rank with confidence."]}, "run_times": {"this_property": ["r²SCAN+U single point, 10 runs (spin-polarised): from 35 s (20 atoms, 32 k-points) to 2.8 min (40 atoms, 3×3×3 k-mesh) on 16 vCPUs (Intel Xeon), summing to 15 min.", "r²SCAN+U single point, 2 runs (20 atoms, 32 k-points, spin-polarised): 51 to 81 s each on 4 vCPUs (Intel Xeon).", "Together these used 4.0 vCPU-hours."]}}